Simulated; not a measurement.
{"formula": "BaSn2O3", "space_group": "C2/m", "property": "Bader charges", "method": {"name": "r²SCAN+rVV10, with Bader's analysis of the density", "program": "our DFT code", "known_error": "In our tests on over 100 crystals, our DFT code's and VASP's mean charges of an element differed by 0.01 e in the median, and by about 0.3 e at most, in perchlorates, where our DFT code's match a calculation with all the electrons."}, "notes": ["Sites are numbered by element in the order of the structure's list, and are given only where an element's atoms differ by 0.05 e or more.", "A Bader charge is not an oxidation state: in a salt it's usually smaller, and in an alloy it also counts how the atoms share the space.", "Our own script averages the atoms' charges, and gives any maximum of the density on a bond between two like atoms of a non-metal or metalloid to those atoms.", "The values leave out spin–orbit coupling."], "caution": "The crystal's structure or ground state is in some doubt; see the notes after the results.", "values": {"mean_charges_e": {"Ba": 1.6, "Sn": 1.22, "O": -1.35}, "charges_of_unlike_sites_e": {"Sn1": 1.19, "Sn2": 1.25}, "mean_basin_volumes_Å3": {"Ba": 24.9, "Sn": 23.8, "O": 15.0}}, "structure": {"cell": {"a": 10.426, "b": 5.824, "c": 7.889, "beta": 101.26}, "sites": [["Ba", "4i", 0.1813, 0, 0.1084], ["Sn", "4i", 0.1266, 0, 0.6527], ["Sn", "4i", 0.4455, 0, 0.6823], ["O", "4i", 0.3026, 0, 0.8373], ["O", "8j", 0.0616, 0.2419, 0.8102]], "relaxed_in": "r²SCAN+rVV10", "starting_structure": "a calculated one from the Open Quantum Materials Database"}, "ground_state": {"method": "r²SCAN+rVV10", "program": "our DFT code", "energy_above_hull_meV_per_atom": 145, "magnetic_order": "none"}, "notes_on_the_results": {"notes": ["The remaining notes are on the crystal's structure and ground state.", "The crystal's relaxation began in space group C2 with 12 atoms in the primitive cell, and ended within 0.03 Å of the higher symmetry of space group C2/m.", "Another structure of this formula, one from OQMD in space group C2/c, lies 33 meV per atom below the crystal.", "In r²SCAN+rVV10, a gap as narrow as this crystal's is often half the real one, or less."]}, "run_times": {"this_property": ["Our DFT code, r²SCAN+rVV10 single point with Bader charges (12 atoms, 192 k-points): 20 s on 16 vCPUs (AMD EPYC)."]}}